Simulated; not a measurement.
{"formula": "Zn2TaMoO6", "space_group": "P2_1/m", "property": "refractive index and optical absorption", "method": {"name": "r²SCAN+U by independent particles, moved to HSE06's gap, without excitons, local fields, phonons or spin–orbit coupling", "program": "dft", "known_error": "We have no test on magnets, and in our tests on 54 other crystals with direct gaps over 1.2 eV, it missed the refractive index measured below the gap by 3% on average."}, "notes": ["In a magnet one shift for all transitions is crude, and those within an ion's own shell, which colour many such crystals, are missing.", "Spin–orbit coupling, which is left out, may change the gap and this spectrum.", "The onsets share the error of HSE06's gap. In our one test on a magnet of a 4d or 5d metal HSE06's gap was about 2 eV wider than the measured one, and in 44 magnetic insulators of 3d metals it missed by 0.7 eV on average.", "The remaining notes are on the crystal's structure and ground state.", "The gap in r²SCAN+U may be too narrow, but a U on Mo or W can also open a gap in a crystal that is really a metal.", "r²SCAN+U can choose the wrong magnetic order, or give one to a crystal that really has none."], "caution": "Some of these results are doubtful; see the notes after them.", "structure": {"cell": {"a": 5.316, "b": 7.727, "c": 5.324, "beta": 91.67}, "sites": [["Zn", "2e", 0.0327, 0.25, 0.5042], ["Zn", "2e", 0.5189, 0.25, 0.9796], ["Ta", "2a", 0, 0, 0], ["Mo", "2d", 0.5, 0, 0.5], ["O", "2e", 0.3969, 0.25, 0.623], ["O", "2e", 0.9207, 0.25, 0.8768], ["O", "4f", 0.1619, 0.5666, 0.6851], ["O", "4f", 0.3217, 0.0686, 0.1531]], "relaxed_in": "r²SCAN+U (U = 2.7 eV on Mo)", "starting_structure": "a calculated one from the Alexandria database"}, "values": {"refractive_index_at_long_wavelengths": 2.31, "electronic_permittivity": 5.35, "refractive_index_at_589_nm": 2.44, "refractive_index_at_589_nm_by_polarisation": {"along b": 2.33, "at 35° from c": 2.47, "at 33° from a": 2.51}, "birefringence_at_long_wavelengths": 0.127, "birefringence_at_589_nm": 0.184, "abbe_number": null, "onset_of_direct_absorption_at_1_per_μm_eV": 2.85, "onset_above_band_gap_eV": 0.29, "onset_of_direct_absorption_at_10_per_μm_eV": 3.07, "direct_absorption_at_589_nm_per_μm": 0, "efficiency_of_an_ideal_solar_cell_0.5_μm_thick_by_direct_absorption_percent": 6.1}, "ground_state": {"method": "r²SCAN+U", "program": "dft", "energy_above_hull_meV_per_atom": 84, "magnetic_order": "antiferromagnetic"}, "notes_on_the_results": {"notes": ["Every transition is moved up by 0.07 eV, which makes the least direct gap 2.56 eV, as in HSE06. That is also its band gap.", "The transition across r²SCAN+U's least direct gap is forbidden or nearly so: its Kane energy 2|p|²/m is under 0.01 eV. The first transition at that point whose mean Kane energy is 1 eV or more lies 1.77 eV higher.", "The polarisations' onsets lie close together: their spread, from where one reaches 1 per μm to where all do, is 0.05 eV.", "Up to 10 eV, the mean ε₂, smoothed by 0.1 eV, has peaks of 2.7 at 3.3 eV and 6.7 at 5.7 eV.", "The mean index rises by 0.1379 from 656 to 486 nm, for an Abbe number of 10.5, which doesn't count, since the crystal absorbs at or near those wavelengths.", "Sunlight (AM1.5G) offers 5.5 mA/cm² above the band gap of 2.56 eV, of which a film 500 nm thick on a mirror, with no reflection at its front, absorbs 2.9. With only the radiative loss of a perfect absorber with that gap, a film's efficiency would be 6.1%.", "HSE06 can hold up moments and open a false gap in a compound of a 4d or 5d metal that is really a metal, as many ruthenates and molybdates are."]}, "run_times": {"this_property": ["HSE06 single point with band energies (40 atoms, 16 k-points, bands at 6 k-points, spin-polarised): 2.5 min on 16 vCPUs (AMD EPYC).", "PBEsol+U single point (40 atoms, 6 k-points, spin-polarised): 15 s on 4 vCPUs (AMD EPYC).", "HSE06 single point (40 atoms, 16 k-points, spin-polarised): 1.7 min on 16 vCPUs (AMD EPYC).", "r²SCAN+U single point with independent-particle optics (40 atoms, 96 k-points, 48-point k-mesh for the optics, 317 bands, k·p interpolation between the k-points, spin-polarised): 2.5 min on 16 vCPUs (AMD EPYC).", "r²SCAN+U single point with independent-particle optics (40 atoms, 96 k-points, 1 k-point for the optics, 94 empty bands, spin-polarised): 59 s on 16 vCPUs (AMD EPYC).", "Together these used 2.1 vCPU-hours."]}}